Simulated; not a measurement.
{"formula": "Zr3N4", "space_group": "I-43d", "property": "point defect", "of": {"defect": "Sm on Zr's site"}, "method": {"name": "r²SCAN supercell at one k-point, searched from several starting structures in PBEsol, corrected for its size, and set against HSE06's band edges, with the 4f electrons of Sm held in the core, as many as Sm³⁺ has", "program": "VASP 6.6.1, with our DFT code for the band edges and the permittivity, and pydefect 0.10.1 for the correction", "known_error": "This sort of defect wasn't checked systematically, but donors' levels deeper than 0.1 eV were 0.4 eV from measured ones on average, and anion vacancies' 0.6 eV; any level at which the 4f shell of Sm gains or loses an electron is missing, and so is any charge that needs one; formation energies were 0.5 eV off for Schottky and Frenkel pairs, nearly all in halides, and a like calculation of neutral oxygen vacancies was 0.8 eV off."}, "notes": ["Charges from +1 to −1 were calculated, in a supercell of 56 atoms whose images lie 9.6 Å apart. There, at one mean-value k-point, away from Γ, VASP relaxed eight defect structures with PBEsol, and then, with r²SCAN, the best at each charge that the defect held. A relaxation stops, often at its first step in the second functional, once it is predicted to gain under 4 meV more in the first or 8 meV in the second, and that gain is counted. One that runs out of steps may have up to 50 meV left. The size correction (after Kumagai and Oba) uses a static permittivity of 44.", "The 4f electrons of Sm are held in the core, so any band edge, level or trapping that they would bring is left out.", "Only the nearest neighbours are listed, so longer bonds may be left out.", "The remaining notes are on the crystal's structure and ground state.", "The measured crystal that matches it was made under high pressure, and may be only metastable at normal pressure.", "A real form can lie above another if it is made at high pressure or temperature. DFT can also misrank two forms, as r²SCAN puts rutile above anatase, and hcp Co above bcc."], "caution": "Some of these results are doubtful; see the notes after them.", "values": {"host_band_gap_eV": 1.56, "stable_charges": [0, -1], "transition_levels": [{"charges": "0/-1", "above_valence_band_eV": 0.01, "below_conduction_band_eV": 1.56, "kind": "shallow acceptor"}], "formation_energy_with_fermi_level_at_valence_band_top_eV": {"0": 2.72, "-1": 2.73}, "formation_energy_with_fermi_level_in_mid_gap_eV": 1.94, "growth_for_these_energies": {"chemical_potentials_from_elements_at_0_K_eV": {"Sm": -4.29, "Zr": -4.15}, "in_equilibrium_with": ["the phases into which the crystal would decompose, in its place", "solid Zr₄N₅ from OQMD", "solid SmZr₄N₆ from Alexandria"]}}, "structure": {"cell": {"a": 6.776}, "sites": [["Zr", "12a", 0.375, 0, 0.25], ["N", "16c", 0.0647, 0.0647, 0.0647]], "relaxed_in": "r²SCAN", "starting_structure": "a measured one from the Crystallography Open Database"}, "ground_state": {"method": "r²SCAN", "program": "our DFT code", "energy_above_hull_meV_per_atom": 61, "magnetic_order": "none"}, "notes_on_the_results": {"notes": ["Aligned by the mean electrostatic potential, HSE06's valence-band top lies 0.44 eV below r²SCAN's, and its conduction-band bottom 0.12 eV above r²SCAN's, whose gap is 1.01 eV with the supercell's settings. Unless it is said below, a deep level stays put while those edges move, so its depth changes by that edge's shift.", "The level (0/−1) is shallow: no deeper state of its hole was found by a search that began in PBEsol, and a hydrogen-like model with a calculated band mass of 0.94 free-electron masses binds it by under 0.01 eV.", "At a charge of −1, it has 8 N at 2.36 to 2.53 Å, where Zr had 8 N at 2.22 to 2.49 Å.", "By these energies the crystal can't form from N₂ at 1000 K and 1 bar (−1.03 eV for N), so, of the growths that its competing phases allow, the one that needs the least of that gas is taken, whether or not it is the best. These energies put the crystal 32 meV per atom above its competing phases of other formulas, so it is taken as level with them, which narrows the chemical potentials' range or fixes them.", "With the Fermi level at the valence-band top, the formation energy is 4.24 eV at a charge of +1. By these runs that charge is never stable, and in a larger cell the defect may not keep it.", "The remaining notes are on the crystal's structure and ground state.", "The crystal lies 61 meV per atom above another structure of this formula, one from the Materials Project in space group Pnma.", "At its size, the gap in r²SCAN is typically 20 to 40% too narrow, by our tests, and can be under half the real one."]}, "run_times": {"this_property": ["Our DFT code, r²SCAN single point (14 atoms, 4×4×4 k-mesh): 8 s on 4 vCPUs (AMD EPYC).", "Our DFT code, HSE06 single point with band energies (14 atoms, 5×5×5 k-mesh, bands at 1 k-point): 42 s on 16 vCPUs (AMD EPYC).", "Our DFT code, r²SCAN single point with band energies (14 atoms, 5×5×5 k-mesh, bands at 4 k-points): 7 s on 4 vCPUs (AMD EPYC).", "Our DFT code, r²SCAN DFPT Γ-point phonons, permittivity and Born charges with their ground state (14 atoms, 6×6×6 k-mesh, further k-points of its own for the field's response): 42 s on 16 vCPUs (AMD EPYC).", "pydefect, finite-size charge corrections, 7 runs: 2 to 4 s each on 4 vCPUs, summing to 17 s.", "Its runs, timed or not, include those on the perfect crystal, and any on an element, but not those behind its hull of competing phases."]}}